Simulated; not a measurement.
{"formula": "Ba2LuWO6", "space_group": "R-3m", "property": "refractive index and optical absorption", "method": {"name": "r²SCAN+U by independent particles, moved to HSE06's gap, without excitons, local fields, phonons or spin–orbit coupling", "program": "dft", "known_error": "We have no test on magnets, and in our tests on 54 other crystals with direct gaps over 1.2 eV, it missed the refractive index measured below the gap by 3% on average."}, "notes": ["In a magnet one shift for all transitions is crude, and those within an ion's own shell, which colour many such crystals, are missing. If p, d or f levels of W form a band edge, spin–orbit coupling mixes them, which can brighten a weak or forbidden transition, though not one that parity forbids.", "Spin–orbit coupling, which is left out, may change the gap and this spectrum.", "r²SCAN puts lutetium's filled 4f level too high, so it may form the valence top here or mix into it, where a real crystal's doesn't.", "The onsets share the error of HSE06's gap. In our one test on a magnet of a 4d or 5d metal HSE06's gap was about 2 eV wider than the measured one, and in 44 magnetic insulators of 3d metals it missed by 0.7 eV on average.", "The remaining notes are on the crystal's structure and ground state.", "The gap in r²SCAN+U may be too narrow, but a U on Mo or W can also open a gap in a crystal that is really a metal.", "The magnetic orders were compared without spin–orbit coupling, which is strong on W, and can change which is lowest.", "r²SCAN+U can choose the wrong magnetic order, or give one to a crystal that really has none.", "A U can give moments to a compound with one d electron that really has none, as it does the metal SrVO₃, and VO₂, whose ions really pair.", "With a U, an order of the d orbitals can distort a crystal far more than it really does."], "caution": "Some of these results are doubtful; see the notes after them.", "structure": {"cell": {"a": 5.942, "c": 14.274}, "sites": [["Ba", "6c", 0, 0, 0.2511], ["Lu", "3a", 0, 0, 0], ["W", "3b", 0, 0, 0.5], ["O", "18h", 0.1596, 0.8404, 0.5777]], "relaxed_in": "r²SCAN+U (U = 3 eV on W)", "starting_structure": "a calculated one, made by putting other elements into a structure from the Materials Project or the Crystallography Open Database and relaxing it with the learned potential PET-OMat"}, "values": {"refractive_index_at_long_wavelengths": 2.3, "electronic_permittivity": 5.31, "refractive_index_at_589_nm": 2.01, "refractive_index_at_589_nm_by_polarisation": {"across c": 2.0, "along c": 2.03}, "birefringence_at_long_wavelengths": 0.081, "birefringence_at_589_nm": 0.241, "abbe_number": null, "onset_of_direct_absorption_at_1_per_μm_eV": 1.32, "onset_above_band_gap_eV": 0.5, "onset_of_direct_absorption_at_10_per_μm_eV": 1.4, "direct_absorption_at_589_nm_per_μm": 1.2, "efficiency_of_an_ideal_solar_cell_0.5_μm_thick_by_direct_absorption_percent": 14.4}, "ground_state": {"method": "r²SCAN+U", "program": "dft", "energy_above_hull_meV_per_atom": 6, "magnetic_order": "antiferromagnetic"}, "notes_on_the_results": {"notes": ["Every transition is moved down by 0.13 eV, which makes the least direct gap 1.32 eV, as in HSE06. The band gap in HSE06 is 0.82 eV, and without phonons nothing is absorbed between the two.", "The transition across r²SCAN+U's least direct gap is weak: its Kane energy 2|p|²/m is 0.12 eV, as a mean over polarisations (0.02 across c and 0.33 along c). No transition at that point up to 3.0 eV higher has a mean Kane energy of 1 eV. But absorption is strong just above that gap, so the transition across the least direct gap doesn't describe the edge.", "The polarisations' onsets lie close together: their spread, from where one reaches 1 per μm to where all do, is 0.02 eV.", "Up to 8 eV, the mean ε₂, smoothed by 0.1 eV, has peaks of 3.1 at 1.4 eV, 0.27 at 2.7 eV, 4.5 at 5.0 eV and 5.4 at 7.6 eV.", "Light of 589 nm lies above the direct gap, so the index there is the real part of a complex one, which we haven't tested and which can change fast with the wavelength. The mean index rises by 0.0846 from 656 to 486 nm, for an Abbe number of 12.1, which doesn't count, since the crystal absorbs at or near those wavelengths.", "Sunlight (AM1.5G) offers 53.1 mA/cm² above the band gap of 0.82 eV, of which a film 500 nm thick on a mirror, with no reflection at its front, absorbs 30.0 by direct transitions. With only the radiative loss of a perfect absorber with that gap, a film's efficiency would be 14.4%. With so indirect a gap a real film also absorbs with a phonon's help, as silicon does, and could be far more efficient.", "The order of its spins splits polarisations that the given structure makes alike, so the spread of the onsets is unsure, and the birefringence may owe something to that order.", "HSE06 can hold up moments and open a false gap in a compound of a 4d or 5d metal that is really a metal, as many ruthenates and molybdates are.", "The remaining notes are on the crystal's structure and ground state.", "The crystal's relaxation began in space group I4/mmm with 10 atoms in the primitive cell, and didn't keep that symmetry.", "The lowest calculated mixture of competing phases rests on the fitted energy of W, with which that metal's compounds are usually off by 0.1 eV for each of its atoms, and seldom by over 0.3. Alloys and other metal-rich compounds of W are left out in r²SCAN+U, and one of them might lower the mixture."]}, "run_times": {"this_property": ["HSE06 single point with band energies, 2 runs (20 atoms, 24 k-points, bands at 6 k-points, spin-polarised): 93 s to 2.1 min each on 16 vCPUs (Intel Xeon).", "PBEsol+U single point, 2 runs (20 atoms, 15 k-points, spin-polarised): 13 to 14 s each on 4 vCPUs (Intel Xeon).", "PBEsol+U search for the lowest filling of the orbitals (20 atoms, 15 k-points, spin-polarised, light settings): 2.5 min on 4 vCPUs (Intel Xeon).", "r²SCAN+U single point with independent-particle optics (20 atoms, 147 k-points, 197 bands, k·p interpolation between the k-points, spin-polarised): 78 s on 16 vCPUs (AMD EPYC).", "r²SCAN+U single point with independent-particle optics (20 atoms, 147 k-points, 1 k-point for the optics, 67 empty bands, spin-polarised): 46 s on 16 vCPUs (AMD EPYC).", "Together these used 1.7 vCPU-hours."]}}